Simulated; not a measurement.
{"formula": "CoSn3", "space_group": "Cmce", "property": "dilute substitutional solute", "of": {"solute": "Rh"}, "method": {"name": "r²SCAN supercell, relaxed in a fixed cell and corrected for its strain", "program": "dft", "known_error": "In pure non-magnetic metals, plain r²SCAN missed 22 measured heats of solution by 0.13 eV on average and up to 0.5, 32 changes of volume by 0.6 Å³ and up to 3.8, with transition metals' the worst, and 18 bindings with a vacancy by 0.07 eV and up to 0.2, and all three heats at saturation were 0.3 to 0.7 eV too high; no compound was checked; no magnet was checked in this functional."}, "notes": ["One atom of Rh took the place of one of Co or Sn in an antiferromagnetic supercell of 64 atoms that repeats every 8.9 Å, and the atoms were relaxed in the fixed cell. Each of three unlike sites was calculated.", "An element's sites are numbered in the order in which the structure lists them.", "The values leave out spin–orbit coupling.", "The remaining notes are on the crystal's structure and ground state.", "r²SCAN puts the magnetic metals Cr, Fe and Co too low in energy beside many of their compounds, so one that has been made can seem unstable, most of all where that element is among its competing phases. r²SCAN puts grey tin, the reference for Sn, about 0.1 eV per atom too far below white tin, the metal (against the real difference in Mehl et al., arXiv:2010.07168). So a metal's formation energy can be about 0.1 eV too high for each Sn atom, as our fit to measured intermetallics also finds, with a wide scatter. That changes its energy above the hull only where elemental Sn is a competing phase.", "r²SCAN can give a metal moments that are too large, or that the real one lacks, and can choose the wrong order."], "structure": {"cell": {"a": 17.213, "b": 6.259, "c": 6.277}, "sites": [["Co", "8d", 0.0789, 0, 0], ["Sn", "8f", 0, 0.162, 0.3386], ["Sn", "16g", 0.1652, 0.2036, 0.7046]], "relaxed_in": "r²SCAN", "starting_structure": "a calculated one from the Materials Project"}, "values": {"replaces": "Co", "heat_of_solution_from_its_element_eV": -1.39, "chemical_potential_of_the_replaced_atom_for_that_heat_from_its_element_eV": 0.0, "heat_of_solution_at_saturation_eV": -0.18, "change_of_volume_Å3_per_solute_atom": 2.3}, "ground_state": {"method": "r²SCAN", "program": "dft", "energy_above_hull_meV_per_atom": 92, "magnetic_order": "antiferromagnetic"}, "notes_on_the_results": {"notes": ["Its heat of solution on Co is −1.39 eV, counted from fcc Rh (space group Fm-3m), so dissolving it gives off heat. By these energies the host lies above a mixture of other phases, and so can't grow in equilibrium. The conditions that those would set stand in for its growth, with a chemical potential, counted from the element at 0 K, of 0.00 eV for Co. The heat would be −0.29 eV on Sn2 and 0.38 eV on Sn1. At saturation the heat on Co is −0.18 eV, with chemical potentials, counted from the elements at 0 K, of −1.21 eV for Rh and 0.00 eV for Co, in equilibrium with elemental Co, elemental Sn and solid RhSn₂ from the Materials Project. With little or no cost even then, it may dissolve far beyond the dilute limit, or form a compound that isn't listed. The host lies 92 meV per atom above its competing phases of other formulas, and is taken as level with them for the chemical potentials, which is a convention: setting them by the host and some of those phases could move a heat by many times that much.", "With the Rh on Co, relaxing moves the nearest atoms: 8 Sn by 0.05 Å outwards on average; 1 Co by 0.05 Å outwards. The Rh ends 0.04 Å off the site, and as nearest neighbours has 8 Sn at 2.75 Å and 1 Co at 2.81 Å. By the cell's stress and the host's bulk modulus, each atom of Rh would swell the crystal by 2.3 Å³, or 11% of a mean atom's volume. The Rh itself has next to no moment. The cell has a net moment of 0.34 μB.", "On Sn2 the Rh would change the volume by −5.1 Å³, and has 6 Sn at 2.69 to 2.75 Å and 2 Co at 2.83 Å. On Sn1 it would change the volume by −7.5 Å³, and has 6 Sn at 2.72 to 3.21 Å and 4 Co at 2.77 Å.", "No site between the atoms was calculated. Each cell was relaxed again after the Rh had been pushed 0.3 Å off its place, so that no symmetry could hold it. That gained no more than 0.02 eV. A lower form may still have been missed. Zero-point motion and the entropy of vibrations are left out."]}, "run_times": {"this_property": ["Choice of a supercell: 3 s on 16 vCPUs (AMD EPYC).", "r²SCAN single point (32 atoms, 200 k-points, spin-polarised): 81 s on 16 vCPUs (AMD EPYC).", "r²SCAN single point, 14 runs (spin-polarised): from 84 s (32 atoms, 200 k-points) to 13 min (64 atoms, 100 k-points) on 16 vCPUs (AMD EPYC), summing to 75 min.", "r²SCAN relaxation in a fixed cell, 9 runs (64 atoms, 16 k-points, spin-polarised): from 2.7 min (4 steps) to 6.0 min (8 steps) on 16 vCPUs (AMD EPYC), summing to 47 min.", "Together these used 33 vCPU-hours.", "Its runs, timed or not, include those on the perfect crystal, but not any shared ones behind its elements' energies and its competing phases."]}}